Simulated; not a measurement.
{"formula": "RePCl9", "space_group": "P-1", "property": "phonon spectrum", "method": {"name": "harmonic phonons by finite displacements in r²SCAN+rVV10", "program": "The DFT code for the forces and phonopy 4.13 for the interpolation, with our own scripts for the force constants and sums", "known_error": "In our tests of r²SCAN on magnetic insulators, mostly with a U, the highest optical frequency at Γ, without any longitudinal shift, was typically 1% from the measured one and at worst 35% (17 crystals), and the entropy, which lacks the spins' part, up to 22% too low (4)."}, "notes": ["The force constants are from frozen waves at 8 distinct wavevectors, on a superlattice that is at least 13 Å across.", "The LO–TO splitting is from Born charges and ε∞ found by perturbation theory with PBEsol+U, on the crystal as relaxed in PBEsol+U, with a U of 2.5 eV on Re, so the longitudinal modes and the highest frequency are less sure than the rest.", "The sums over the modes are given whether or not the crystal survives to each temperature, and leave out anharmonicity, thermal expansion and the spins' part.", "The low modes, which move whole molecules or free atoms against one another, weren't tested against measurement.", "An instability between the calculated wavevectors could be missed, as could a weak one to a uniform strain.", "The Debye temperature is that of a Debye spectrum with the same mean frequency, and can lie far from the usual one, which rests on the sound waves.", "The dispersion's lines are in the reciprocal axes of the conventional cell, and run from Γ up to the wave that doubles the primitive cell. A point with * is interpolated, which is least sure for the lowest branches, and can make a real mode imaginary. At ζ = 0 the longitudinal modes have their shift for that direction.", "Wavevectors q are in the reciprocal axes of the conventional cell.", "The values leave out spin–orbit coupling.", "The remaining notes are on the crystal's structure and ground state.", "Without a U, the gap in r²SCAN+rVV10 of a compound with moments on an open d shell can be several times too narrow.", "With spin–orbit coupling a gap in r²SCAN+rVV10 is usually too narrow, so it needn't be nearer the real one than the gap without.", "The magnetic orders were compared without spin–orbit coupling, which is strong on Re, and can change which is lowest.", "r²SCAN+rVV10 can choose the wrong magnetic order, or give one to a crystal that really has none."], "caution": "The crystal's structure or ground state is in some doubt; see the notes after the results.", "structure": {"cell": {"a": 6.78, "b": 8.893, "c": 9.302, "alpha": 100.25, "beta": 95.46, "gamma": 96.22}, "sites": [["Re", "2i", 0.1135, 0.1285, 0.1731], ["P", "2i", 0.4517, 0.3149, 0.7212], ["Cl", "2i", 0.0168, 0.7438, 0.6251], ["Cl", "2i", 0.084, 0.3393, 0.0579], ["Cl", "2i", 0.1287, 0.9126, 0.2844], ["Cl", "2i", 0.2199, 0.9853, 0.9489], ["Cl", "2i", 0.2381, 0.4463, 0.7303], ["Cl", "2i", 0.337, 0.5947, 0.3779], ["Cl", "2i", 0.3458, 0.1111, 0.6115], ["Cl", "2i", 0.4431, 0.2153, 0.2601], ["Cl", "2i", 0.4406, 0.6946, 0.0798]], "relaxed_in": "r²SCAN+rVV10", "starting_structure": "a measured one from the Crystallography Open Database"}, "values": {"has_imaginary_modes": false, "highest_frequency_cm-1": 662, "optical_frequencies_at_gamma_cm-1": [44, 48, 50, 54, 62, 65, 66, 68, 69, 70, 73, 76, 77, 81, 85, 86, 94, 98, 104, 108, 109, 129, 136, 150, 154, 155, 155, 164, 166, 171, 172, 175, 177, 179, 182, 184, 187, 240, 241, 243, 244, 247, 248, 252, 260, 263, 285, 311, 314, 317, 323, 329, 331, 355, 360, 440, 440, 619, 622, 635, 641, 644, 658], "frequencies_at_zone_boundary_cm-1": {"q = (0, 0, 1/2)": [23, 24, 34, 38, 40, 46, 56, 61, 62, 66, 69, 69, 70, 72, 75, 78, 81, 85, 86, 95, 100, 101, 108, 113, 130, 135, 150, 153, 154, 157, 165, 168, 171, 172, 176, 177, 179, 182, 184, 187, 241, 241, 243, 244, 246, 248, 253, 260, 269, 285, 312, 314, 324, 325, 329, 332, 357, 360, 440, 440, 621, 623, 633, 645, 655, 656], "q = (0, 1/2, 0)": [23, 28, 33, 43, 45, 53, 56, 58, 62, 64, 66, 66, 70, 72, 75, 79, 80, 89, 90, 97, 98, 100, 106, 110, 129, 136, 149, 154, 154, 156, 162, 168, 170, 171, 175, 179, 179, 182, 184, 189, 240, 242, 243, 245, 246, 248, 252, 260, 265, 285, 312, 316, 319, 328, 330, 337, 358, 360, 440, 440, 620, 622, 639, 641, 653, 657], "q = (1/2, 1/2, 0)": [26, 32, 42, 43, 48, 60, 61, 62, 62, 67, 68, 68, 69, 73, 76, 78, 79, 84, 90, 92, 97, 100, 106, 110, 129, 135, 151, 153, 155, 155, 162, 166, 170, 171, 173, 177, 181, 184, 184, 186, 240, 240, 242, 244, 246, 249, 253, 259, 266, 283, 310, 313, 314, 326, 333, 341, 356, 359, 440, 440, 624, 629, 636, 637, 651, 652], "q = (0, 1/2, 1/2)": [27, 33, 39, 41, 44, 52, 53, 54, 55, 66, 66, 68, 73, 74, 75, 78, 81, 89, 90, 97, 97, 102, 107, 112, 129, 135, 149, 153, 153, 154, 162, 167, 172, 172, 175, 178, 179, 183, 184, 188, 240, 241, 243, 244, 248, 248, 253, 260, 266, 285, 311, 312, 319, 329, 332, 338, 356, 360, 440, 440, 621, 623, 634, 644, 651, 662], "q = (1/2, 0, 1/2)": [30, 36, 38, 44, 50, 58, 60, 60, 64, 67, 67, 71, 71, 72, 74, 77, 78, 81, 90, 95, 98, 99, 106, 110, 128, 136, 148, 153, 153, 155, 164, 168, 170, 171, 175, 176, 180, 181, 184, 187, 240, 240, 242, 243, 246, 249, 252, 260, 266, 283, 308, 314, 318, 321, 334, 341, 356, 360, 440, 440, 628, 629, 633, 638, 652, 652], "q = (1/2, 1/2, 1/2)": [32, 39, 42, 45, 50, 51, 56, 60, 62, 63, 66, 68, 72, 75, 77, 78, 78, 86, 88, 94, 97, 99, 109, 110, 129, 135, 150, 153, 154, 154, 162, 166, 170, 171, 172, 179, 180, 183, 185, 186, 239, 240, 242, 244, 248, 248, 252, 260, 265, 283, 309, 312, 316, 328, 333, 339, 356, 359, 440, 440, 627, 629, 632, 639, 646, 657], "q = (1/2, 0, 0)": [34, 37, 39, 46, 46, 52, 60, 62, 64, 64, 67, 68, 71, 72, 78, 78, 83, 83, 85, 96, 98, 100, 104, 110, 130, 135, 149, 153, 155, 155, 164, 168, 170, 171, 174, 178, 179, 182, 182, 188, 239, 241, 243, 243, 248, 248, 253, 259, 266, 283, 310, 311, 316, 323, 334, 341, 356, 360, 440, 440, 624, 630, 634, 638, 649, 656]}, "dispersion_cm-1": {"(ζ, 0, 0)": {"ζ = 0": [0, 0, 0, 44, 48, 50, 54, 62, 66, 67, 68, 70, 73, 73, 76, 79, 81, 85, 86, 95, 98, 105, 108, 109, 130, 136, 150, 155, 155, 158, 164, 166, 171, 171, 175, 177, 179, 182, 184, 187, 240, 242, 243, 244, 247, 247, 252, 262, 268, 285, 311, 314, 317, 323, 329, 339, 358, 360, 440, 441, 619, 628, 635, 641, 647, 658], "ζ = 1/4*": [18, 22, 31, 44, 49, 54, 58, 59, 63, 67, 67, 68, 70, 74, 76, 79, 83, 84, 87, 96, 97, 101, 107, 109, 130, 136, 150, 154, 155, 157, 164, 167, 171, 171, 174, 179, 179, 182, 183, 188, 240, 241, 243, 244, 247, 248, 252, 261, 267, 284, 311, 312, 317, 323, 333, 340, 357, 360, 440, 441, 622, 630, 634, 640, 648, 657], "ζ = 1/2": [34, 37, 39, 46, 46, 52, 60, 62, 64, 64, 67, 68, 71, 72, 78, 78, 83, 83, 85, 96, 98, 100, 104, 110, 130, 135, 149, 153, 155, 155, 164, 168, 170, 171, 174, 178, 179, 182, 182, 188, 239, 241, 243, 243, 248, 248, 253, 259, 266, 283, 310, 311, 316, 323, 334, 341, 356, 360, 440, 440, 624, 630, 634, 638, 649, 656]}, "(0, ζ, 0)": {"ζ = 0": [0, 0, 0, 44, 48, 50, 54, 62, 65, 66, 68, 69, 73, 75, 76, 79, 81, 85, 87, 94, 98, 104, 108, 109, 129, 136, 150, 154, 155, 157, 164, 166, 171, 172, 176, 177, 179, 182, 184, 188, 240, 241, 243, 246, 247, 247, 252, 260, 270, 285, 311, 314, 323, 326, 329, 334, 358, 360, 440, 440, 619, 622, 639, 641, 650, 658], "ζ = 1/4*": [13, 18, 24, 41, 51, 52, 56, 57, 64, 66, 69, 69, 72, 72, 76, 78, 82, 84, 91, 96, 98, 102, 108, 109, 129, 136, 150, 154, 154, 156, 163, 168, 171, 172, 175, 177, 180, 182, 184, 188, 240, 241, 243, 246, 247, 248, 252, 260, 268, 285, 312, 315, 322, 328, 329, 335, 358, 360, 440, 440, 620, 622, 639, 641, 651, 657], "ζ = 1/2": [23, 28, 33, 43, 45, 53, 56, 58, 62, 64, 66, 66, 70, 72, 75, 79, 80, 89, 90, 97, 98, 100, 106, 110, 129, 136, 149, 154, 154, 156, 162, 168, 170, 171, 175, 179, 179, 182, 184, 189, 240, 242, 243, 245, 246, 248, 252, 260, 265, 285, 312, 316, 319, 328, 330, 337, 358, 360, 440, 440, 620, 622, 639, 641, 653, 657]}, "(0, 0, ζ)": {"ζ = 0": [0, 0, 0, 44, 48, 50, 55, 62, 66, 67, 68, 70, 72, 73, 76, 80, 81, 85, 86, 95, 98, 104, 108, 109, 130, 136, 150, 154, 155, 164, 165, 166, 171, 173, 175, 177, 179, 182, 184, 187, 240, 241, 243, 244, 247, 249, 252, 260, 269, 285, 311, 315, 323, 327, 329, 333, 356, 360, 440, 441, 619, 624, 636, 641, 650, 658], "ζ = 1/4*": [12, 14, 27, 42, 43, 47, 57, 58, 66, 67, 68, 70, 72, 73, 75, 78, 83, 84, 86, 94, 99, 102, 108, 111, 130, 136, 150, 154, 154, 161, 164, 167, 171, 173, 175, 177, 179, 182, 184, 187, 241, 241, 243, 244, 247, 249, 252, 260, 269, 285, 312, 315, 324, 326, 329, 333, 356, 360, 440, 441, 620, 623, 634, 643, 652, 657], "ζ = 1/2": [23, 24, 34, 38, 40, 46, 56, 61, 62, 66, 69, 69, 70, 72, 75, 78, 81, 85, 86, 95, 100, 101, 108, 113, 130, 135, 150, 153, 154, 157, 165, 168, 171, 172, 176, 177, 179, 182, 184, 187, 241, 241, 243, 244, 246, 248, 253, 260, 269, 285, 312, 314, 324, 325, 329, 332, 357, 360, 440, 440, 621, 623, 633, 645, 655, 656]}}, "density_of_states": {"bin_width_cm-1": 40, "percent_of_modes": [5, 20, 12, 9, 15, 1, 13, 6, 7, 1, 1, 2, 0, 0, 0, 5, 4]}, "mean_frequency_cm-1": 215, "mean_frequency_by_element_cm-1": {"Re": 136, "P": 463, "Cl": 196}, "debye_temperature_of_the_mean_frequency_K": 413, "widest_gap_cm-1": 177, "branch_groups": [{"branches": 24, "range_cm-1": [0, 113], "kinetic_energy_percent": {"Cl": 81, "Re": 14}}, {"branches": 2, "range_cm-1": [128, 136], "kinetic_energy_percent": {"Cl": 99}}, {"branches": 14, "range_cm-1": [148, 189], "kinetic_energy_percent": {"Cl": 91}}, {"branches": 9, "range_cm-1": [239, 276], "kinetic_energy_percent": {"Cl": 86, "P": 11}}, {"branches": 1, "range_cm-1": [283, 285], "kinetic_energy_percent": {"Cl": 96}}, {"branches": 6, "range_cm-1": [308, 342], "kinetic_energy_percent": {"Cl": 85, "Re": 15}}, {"branches": 2, "range_cm-1": [355, 361], "kinetic_energy_percent": {"Cl": 95}}, {"branches": 2, "range_cm-1": [440, 442], "kinetic_energy_percent": {"Cl": 100}}, {"branches": 6, "range_cm-1": [619, 662], "kinetic_energy_percent": {"P": 64, "Cl": 36}}], "zero_point_energy_meV_per_atom": 40.0, "vibrational_free_energy_meV_per_atom": {"50 K": 39, "100 K": 34, "200 K": 14, "298 K": -15, "600 K": -147, "1000 K": -380}, "vibrational_entropy_J_per_K_mol_atoms": {"50 K": 5.2, "100 K": 12.8, "200 K": 24.8, "298 K": 33.2, "600 K": 49.5, "1000 K": 61.9}, "isochoric_heat_capacity_J_per_K_mol_atoms": {"50 K": 7.9, "100 K": 14.2, "200 K": 19.9, "298 K": 22.1, "600 K": 24.1, "1000 K": 24.6}, "isochoric_specific_heat_at_298_K_J_per_g_K": 0.454, "mean_on_site_force_constant_N_per_m": {"Re": 326, "P": 498, "Cl": 120}, "rms_displacement_along_one_axis_at_298_K_Å": {"Re": 0.128, "P": 0.142, "Cl": 0.166}, "rms_displacement_along_one_axis_at_0_K_Å": {"Re": 0.037, "P": 0.053, "Cl": 0.064}, "rms_displacement_by_axis_at_298_K_Å": {"Re": {"a": 0.125, "b": 0.128, "c": 0.133}, "P": {"a": 0.141, "b": 0.143, "c": 0.145}, "Cl": {"a": 0.162, "b": 0.166, "c": 0.171}}}, "ground_state": {"method": "r²SCAN+rVV10", "program": "dft", "energy_above_hull_meV_per_atom": 0, "magnetic_order": "antiferromagnetic"}, "notes_on_the_results": {"notes": ["The optical frequencies at Γ are without the shift of the longitudinal modes, which takes none above the highest.", "The zone's boundary is listed only where a wave doubles the cell. The softest mode there has 57% of its kinetic energy on Cl and 38% on Re.", "The forces are those of its calculated antiferromagnetic order at 0 K.", "The remaining notes are on the crystal's structure and ground state.", "The ground state's band edges weren't searched for again with spin–orbit coupling, so its gap with that may be too wide."]}, "run_times": {"this_property": ["r²SCAN+rVV10 single point, 298 runs (spin-polarised): from 40 s (44 atoms, 32 k-points) to 4.2 min (88 atoms, 16 k-points) on 16 vCPUs, summing to 9.1 h.", "PBEsol+U single point (44 atoms, 12 k-points, spin-polarised): 10 s on 16 vCPUs (Intel Xeon).", "PBEsol+U relaxation, 3 runs (44 atoms, spin-polarised): from 22 s (8 k-points, 2 steps) to 2.1 min (12 k-points, 20 steps) on 16 vCPUs (Intel Xeon), summing to 3.8 min.", "PBEsol+U single point with band energies, 2 runs (44 atoms, 48 k-points, spin-polarised): 83 s (bands at 23 k-points) and 1.7 min (bands at 54 k-points) on 16 vCPUs (Intel Xeon).", "PBEsol+U DFPT permittivity and Born charges with their ground state (44 atoms, 18 k-points, further k-points of its own for the field's response, spin-polarised): 10 min on 16 vCPUs (Intel Xeon).", "phonopy, phonon spectrum and thermal properties from given force constants (22 atoms): 9 s on 4 vCPUs (AMD EPYC).", "phonopy, phonon density of states from given force constants (22 atoms): 4 s on 4 vCPUs (AMD EPYC).", "phonopy, phonon dispersion from given force constants (22 atoms): 2 s on 4 vCPUs (AMD EPYC).", "Together these used 150 vCPU-hours."]}}